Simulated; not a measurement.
{"series": "Core levels of the products of the adsorption of ZrCp(NMe2)3 on hydroxylated amorphous oxides", "what_changes": "the oxide", "about": "These values are gathered from the members' own records, and the series may have further members that aren't given here. A pair of members is compared in the methods that have both. The methods disagree on it if two put it in opposite orders, each by more than any stated margin, and it's otherwise too close to tell if one is within that margin. Signs are counted likewise. A percentage is null where the mean size is within the margin. Agreement between methods doesn't show that they're right.", "quantities": [{"quantity": "Zr 3d5/2 binding energy from the clean face's vacuum level, in eV", "methods_and_checks": ["Plane-wave PAW DFT in VASP 6.6.1, as the difference of total energies with and without a core hole, corrected on a surface for the hole's periodic images. Each functional takes the same structure, which r²SCAN+rVV10 in our DFT code relaxed, mostly from a learned potential's proposal. Each element's binding energies are tied to one measured line, so the functionals' agreement on their size shows little, and it's their changes between members that test them. The runs have a frozen core, and on our test molecules r²SCAN's 2p shifts of Al, Si, P and S were on average 6 to 7% larger than all-electron PySCF's, by up to 0.6 eV, and some metals' were off by as large a share or more. A small shift whose initial- and final-state parts nearly cancel can be off by a larger one. A member with unlike atoms of an element gives the sort that its note names. Unless the quantity names an element, that atom can be of another element from one member to the next, as the one that binds comes first. Outside metals each face has its own zero, its vacuum level, so a change of binding energy between faces includes that of their potentials, and spectra wouldn't show it as it stands. Members can differ in their site and coverage, and their own records have the known errors."], "members": [{"member": "amorphous Al₂O₃ with 7.2 OH per nm²", "note": "3d5/2 of Zr in C11H24N3Zr, bonded to 3 N and 5 C, and to O of the surface; its sort is unchecked against measurements", "r²SCAN": 186.32, "HSE06": 186.28, "PBEsol": 185.97}, {"member": "amorphous SiO₂ with 4.1 OH per nm²", "note": "3d5/2 of Zr in C11H24N3Zr, bonded to 3 N and 5 C, and to O of the surface; its sort is unchecked against measurements", "r²SCAN": 185.95, "HSE06": 185.9, "PBEsol": 185.63}, {"member": "amorphous InGaZnO₄ with 6.9 OH per nm²", "note": "3d5/2 of Zr in C11H24N3Zr, bonded to 3 N and 5 C, and to O of the surface; its own record has a doubt; its sort is unchecked against measurements", "r²SCAN": 186.51, "HSE06": 186.5, "PBEsol": 186.15}], "agreement": {"margin": 0.1, "all methods": {"on_each_member's_sign": {"agree": 3, "disagree": 0}, "on_each_pair's_order": {"agree": 3, "disagree": 0}}, "HSE06 against r²SCAN": {"on_each_member's_sign": {"agree": 3, "disagree": 0}, "on_each_pair's_order": {"agree": 3, "disagree": 0}, "mean_difference": -0.0333, "mean_absolute_difference_as_percent_of_the_mean_size": 0.0, "mean_absolute_difference_in_changes_between_members_as_percent_of_their_mean_size": 7.1}, "PBEsol against r²SCAN": {"on_each_member's_sign": {"agree": 3, "disagree": 0}, "on_each_pair's_order": {"agree": 3, "disagree": 0}, "mean_difference": -0.343, "mean_absolute_difference_as_percent_of_the_mean_size": 0.2, "mean_absolute_difference_in_changes_between_members_as_percent_of_their_mean_size": 7.1}}}, {"quantity": "shift from free ZrCp(NMe2)3's Zr bonded to 3 N and 5 C, in eV", "methods_and_checks": ["Plane-wave PAW DFT in VASP 6.6.1, as the difference of total energies with and without a core hole, corrected on a surface for the hole's periodic images. Each functional takes the same structure, which r²SCAN+rVV10 in our DFT code relaxed, mostly from a learned potential's proposal. Each element's binding energies are tied to one measured line, so the functionals' agreement on their size shows little, and it's their changes between members that test them. The runs have a frozen core, and on our test molecules r²SCAN's 2p shifts of Al, Si, P and S were on average 6 to 7% larger than all-electron PySCF's, by up to 0.6 eV, and some metals' were off by as large a share or more. A small shift whose initial- and final-state parts nearly cancel can be off by a larger one. A member with unlike atoms of an element gives the sort that its note names. Unless the quantity names an element, that atom can be of another element from one member to the next, as the one that binds comes first. Outside metals each face has its own zero, its vacuum level, so a change of binding energy between faces includes that of their potentials, and spectra wouldn't show it as it stands. Members can differ in their site and coverage, and their own records have the known errors."], "members": [{"member": "amorphous Al₂O₃ with 7.2 OH per nm²", "note": "3d5/2 of Zr in C11H24N3Zr, bonded to 3 N and 5 C, and to O of the surface; counted from free ZrCp(NMe2)3's Zr bonded to 3 N and 5 C; its sort is unchecked against measurements", "r²SCAN": 0.86, "HSE06": 0.88, "PBEsol": 0.78}, {"member": "amorphous SiO₂ with 4.1 OH per nm²", "note": "3d5/2 of Zr in C11H24N3Zr, bonded to 3 N and 5 C, and to O of the surface; counted from free ZrCp(NMe2)3's Zr bonded to 3 N and 5 C; its sort is unchecked against measurements", "r²SCAN": 0.49, "HSE06": 0.5, "PBEsol": 0.44}, {"member": "amorphous InGaZnO₄ with 6.9 OH per nm²", "note": "3d5/2 of Zr in C11H24N3Zr, bonded to 3 N and 5 C, and to O of the surface; counted from free ZrCp(NMe2)3's Zr bonded to 3 N and 5 C; its own record has a doubt; its sort is unchecked against measurements", "r²SCAN": 1.05, "HSE06": 1.1, "PBEsol": 0.96}], "agreement": {"margin": 0.1, "all methods": {"on_each_member's_sign": {"agree": 3, "disagree": 0}, "on_each_pair's_order": {"agree": 3, "disagree": 0}}, "HSE06 against r²SCAN": {"on_each_member's_sign": {"agree": 3, "disagree": 0}, "on_each_pair's_order": {"agree": 3, "disagree": 0}, "mean_difference": 0.0267, "mean_absolute_difference_as_percent_of_the_mean_size": 3.3, "mean_absolute_difference_in_changes_between_members_as_percent_of_their_mean_size": 7.1}, "PBEsol against r²SCAN": {"on_each_member's_sign": {"agree": 3, "disagree": 0}, "on_each_pair's_order": {"agree": 3, "disagree": 0}, "mean_difference": -0.0733, "mean_absolute_difference_as_percent_of_the_mean_size": 9.2, "mean_absolute_difference_in_changes_between_members_as_percent_of_their_mean_size": 7.1}}}, {"quantity": "N 1s binding energy from the clean face's vacuum level, in eV", "methods_and_checks": ["Plane-wave PAW DFT in VASP 6.6.1, as the difference of total energies with and without a core hole, corrected on a surface for the hole's periodic images. Each functional takes the same structure, which r²SCAN+rVV10 in our DFT code relaxed, mostly from a learned potential's proposal. Each element's binding energies are tied to one measured line, so the functionals' agreement on their size shows little, and it's their changes between members that test them. The runs have a frozen core, and on our test molecules r²SCAN's 2p shifts of Al, Si, P and S were on average 6 to 7% larger than all-electron PySCF's, by up to 0.6 eV, and some metals' were off by as large a share or more. A small shift whose initial- and final-state parts nearly cancel can be off by a larger one. A member with unlike atoms of an element gives the sort that its note names. Unless the quantity names an element, that atom can be of another element from one member to the next, as the one that binds comes first. Outside metals each face has its own zero, its vacuum level, so a change of binding energy between faces includes that of their potentials, and spectra wouldn't show it as it stands. Members can differ in their site and coverage, and their own records have the known errors."], "members": [{"member": "amorphous Al₂O₃ with 7.2 OH per nm²", "note": "1s of N in C11H24N3Zr, bonded to H, 2 C and Zr; its sort is unchecked against measurements", "r²SCAN": 404.78, "HSE06": 404.9, "PBEsol": 404.8}, {"member": "amorphous SiO₂ with 4.1 OH per nm²", "note": "1s of N in C11H24N3Zr, bonded to H, 2 C and Zr; its sort is unchecked against measurements", "r²SCAN": 404.8, "HSE06": 404.86, "PBEsol": 404.82}, {"member": "amorphous InGaZnO₄ with 6.9 OH per nm²", "note": "1s of N in C11H24N3Zr, bonded to 2 C and Zr, and to Ga of the surface; its own record has a doubt; its sort is unchecked against measurements", "r²SCAN": 403.68, "HSE06": 403.82, "PBEsol": 403.79}], "agreement": {"margin": 0.1, "all methods": {"on_each_member's_sign": {"agree": 3, "disagree": 0}, "on_each_pair's_order": {"agree": 2, "disagree": 0, "too_close_to_tell": 1}}, "HSE06 against r²SCAN": {"on_each_member's_sign": {"agree": 3, "disagree": 0}, "on_each_pair's_order": {"agree": 2, "disagree": 0, "too_close_to_tell": 1}, "mean_difference": 0.107, "mean_absolute_difference_as_percent_of_the_mean_size": 0.0, "mean_absolute_difference_in_changes_between_members_as_percent_of_their_mean_size": 7.1}, "PBEsol against r²SCAN": {"on_each_member's_sign": {"agree": 3, "disagree": 0}, "on_each_pair's_order": {"agree": 2, "disagree": 0, "too_close_to_tell": 1}, "mean_difference": 0.05, "mean_absolute_difference_as_percent_of_the_mean_size": 0.0, "mean_absolute_difference_in_changes_between_members_as_percent_of_their_mean_size": 8.0}}}, {"quantity": "shift from free ZrCp(NMe2)3's N bonded to 2 C and Zr, in eV", "methods_and_checks": ["Plane-wave PAW DFT in VASP 6.6.1, as the difference of total energies with and without a core hole, corrected on a surface for the hole's periodic images. Each functional takes the same structure, which r²SCAN+rVV10 in our DFT code relaxed, mostly from a learned potential's proposal. Each element's binding energies are tied to one measured line, so the functionals' agreement on their size shows little, and it's their changes between members that test them. The runs have a frozen core, and on our test molecules r²SCAN's 2p shifts of Al, Si, P and S were on average 6 to 7% larger than all-electron PySCF's, by up to 0.6 eV, and some metals' were off by as large a share or more. A small shift whose initial- and final-state parts nearly cancel can be off by a larger one. A member with unlike atoms of an element gives the sort that its note names. Unless the quantity names an element, that atom can be of another element from one member to the next, as the one that binds comes first. Outside metals each face has its own zero, its vacuum level, so a change of binding energy between faces includes that of their potentials, and spectra wouldn't show it as it stands. Members can differ in their site and coverage, and their own records have the known errors."], "members": [{"member": "amorphous Al₂O₃ with 7.2 OH per nm²", "note": "1s of N in C11H24N3Zr, bonded to H, 2 C and Zr; counted from free ZrCp(NMe2)3's N bonded to 2 C and Zr (the mean of 3 such atoms, at 402.79 eV in r²SCAN, which lie from 402.59 to 402.92); its sort is unchecked against measurements", "r²SCAN": 1.99, "HSE06": 2.09, "PBEsol": 1.81}, {"member": "amorphous SiO₂ with 4.1 OH per nm²", "note": "1s of N in C11H24N3Zr, bonded to H, 2 C and Zr; counted from free ZrCp(NMe2)3's N bonded to 2 C and Zr (the mean of 3 such atoms, at 402.79 eV in r²SCAN, which lie from 402.59 to 402.92); its sort is unchecked against measurements", "r²SCAN": 2.01, "HSE06": 2.05, "PBEsol": 1.83}, {"member": "amorphous InGaZnO₄ with 6.9 OH per nm²", "note": "1s of N in C11H24N3Zr, bonded to 2 C and Zr, and to Ga of the surface; counted from free ZrCp(NMe2)3's N bonded to 2 C and Zr (the mean of 3 such atoms, at 402.79 eV in r²SCAN, which lie from 402.59 to 402.92); its own record has a doubt; its sort is unchecked against measurements", "r²SCAN": 0.89, "HSE06": 1.01, "PBEsol": 0.8}], "agreement": {"margin": 0.1, "all methods": {"on_each_member's_sign": {"agree": 3, "disagree": 0}, "on_each_pair's_order": {"agree": 2, "disagree": 0, "too_close_to_tell": 1}}, "HSE06 against r²SCAN": {"on_each_member's_sign": {"agree": 3, "disagree": 0}, "on_each_pair's_order": {"agree": 2, "disagree": 0, "too_close_to_tell": 1}, "mean_difference": 0.0867, "mean_absolute_difference_as_percent_of_the_mean_size": 5.3, "mean_absolute_difference_in_changes_between_members_as_percent_of_their_mean_size": 7.1}, "PBEsol against r²SCAN": {"on_each_member's_sign": {"agree": 3, "disagree": 0}, "on_each_pair's_order": {"agree": 2, "disagree": 0, "too_close_to_tell": 1}, "mean_difference": -0.15, "mean_absolute_difference_as_percent_of_the_mean_size": 9.2, "mean_absolute_difference_in_changes_between_members_as_percent_of_their_mean_size": 8.0}}}, {"quantity": "C 1s binding energy from the clean face's vacuum level, in eV", "methods_and_checks": ["Plane-wave PAW DFT in VASP 6.6.1, as the difference of total energies with and without a core hole, corrected on a surface for the hole's periodic images. Each functional takes the same structure, which r²SCAN+rVV10 in our DFT code relaxed, mostly from a learned potential's proposal. Each element's binding energies are tied to one measured line, so the functionals' agreement on their size shows little, and it's their changes between members that test them. The runs have a frozen core, and on our test molecules r²SCAN's 2p shifts of Al, Si, P and S were on average 6 to 7% larger than all-electron PySCF's, by up to 0.6 eV, and some metals' were off by as large a share or more. A small shift whose initial- and final-state parts nearly cancel can be off by a larger one. A member with unlike atoms of an element gives the sort that its note names. Unless the quantity names an element, that atom can be of another element from one member to the next, as the one that binds comes first. Outside metals each face has its own zero, its vacuum level, so a change of binding energy between faces includes that of their potentials, and spectra wouldn't show it as it stands. Members can differ in their site and coverage, and their own records have the known errors."], "members": [{"member": "amorphous Al₂O₃ with 7.2 OH per nm²", "note": "1s of C in C11H24N3Zr, bonded to 3 H and N; its sort is unchecked against measurements", "r²SCAN": 290.82, "HSE06": 290.87, "PBEsol": 290.73}, {"member": "amorphous SiO₂ with 4.1 OH per nm²", "note": "1s of C in C11H24N3Zr, bonded to 3 H and N; the mean of 2 at 290.40 and 4 at 290.77 in r²SCAN; its sort is unchecked against measurements", "r²SCAN": 290.65, "HSE06": 290.66, "PBEsol": 290.57}, {"member": "amorphous InGaZnO₄ with 6.9 OH per nm²", "note": "1s of C in C11H24N3Zr, bonded to H, 2 C and Zr; its own record has a doubt; its sort is unchecked against measurements", "r²SCAN": 289.81, "HSE06": 289.97, "PBEsol": 289.8}]}, {"quantity": "shift from free ZrCp(NMe2)3's C bonded to 3 H and N, in eV", "methods_and_checks": ["Plane-wave PAW DFT in VASP 6.6.1, as the difference of total energies with and without a core hole, corrected on a surface for the hole's periodic images. Each functional takes the same structure, which r²SCAN+rVV10 in our DFT code relaxed, mostly from a learned potential's proposal. Each element's binding energies are tied to one measured line, so the functionals' agreement on their size shows little, and it's their changes between members that test them. The runs have a frozen core, and on our test molecules r²SCAN's 2p shifts of Al, Si, P and S were on average 6 to 7% larger than all-electron PySCF's, by up to 0.6 eV, and some metals' were off by as large a share or more. A small shift whose initial- and final-state parts nearly cancel can be off by a larger one. A member with unlike atoms of an element gives the sort that its note names. Unless the quantity names an element, that atom can be of another element from one member to the next, as the one that binds comes first. Outside metals each face has its own zero, its vacuum level, so a change of binding energy between faces includes that of their potentials, and spectra wouldn't show it as it stands. Members can differ in their site and coverage, and their own records have the known errors."], "members": [{"member": "amorphous Al₂O₃ with 7.2 OH per nm²", "note": "1s of C in C11H24N3Zr, bonded to 3 H and N; counted from free ZrCp(NMe2)3's C bonded to 3 H and N; its sort is unchecked against measurements", "r²SCAN": 0.01, "HSE06": 0.06, "PBEsol": -0.07}, {"member": "amorphous SiO₂ with 4.1 OH per nm²", "note": "1s of C in C11H24N3Zr, bonded to 3 H and N; the mean of 2 at -0.41 and 4 at -0.04 in r²SCAN; counted from free ZrCp(NMe2)3's C bonded to 3 H and N; its sort is unchecked against measurements", "r²SCAN": -0.16, "HSE06": -0.14, "PBEsol": -0.23}, {"member": "amorphous InGaZnO₄ with 6.9 OH per nm²", "note": "1s of C in C11H24N3Zr, bonded to 3 H and N; counted from free ZrCp(NMe2)3's C bonded to 3 H and N; its own record has a doubt; its sort is unchecked against measurements", "r²SCAN": 0.34, "HSE06": 0.42, "PBEsol": 0.23}], "agreement": {"margin": 0.1, "all methods": {"on_each_member's_sign": {"agree": 2, "disagree": 0, "too_close_to_tell": 1}, "on_each_pair's_order": {"agree": 3, "disagree": 0}}, "HSE06 against r²SCAN": {"on_each_member's_sign": {"agree": 2, "disagree": 0, "too_close_to_tell": 1}, "on_each_pair's_order": {"agree": 3, "disagree": 0}, "mean_difference": 0.05, "mean_absolute_difference_as_percent_of_the_mean_size": 29.4, "mean_absolute_difference_in_changes_between_members_as_percent_of_their_mean_size": 12.0}, "PBEsol against r²SCAN": {"on_each_member's_sign": {"agree": 2, "disagree": 0, "too_close_to_tell": 1}, "on_each_pair's_order": {"agree": 3, "disagree": 0}, "mean_difference": -0.0867, "mean_absolute_difference_as_percent_of_the_mean_size": 51.0, "mean_absolute_difference_in_changes_between_members_as_percent_of_their_mean_size": 8.0}}}, {"quantity": "shift from free ZrCp(NMe2)3's C bonded to H, 2 C and Zr, in eV", "methods_and_checks": ["Plane-wave PAW DFT in VASP 6.6.1, as the difference of total energies with and without a core hole, corrected on a surface for the hole's periodic images. Each functional takes the same structure, which r²SCAN+rVV10 in our DFT code relaxed, mostly from a learned potential's proposal. Each element's binding energies are tied to one measured line, so the functionals' agreement on their size shows little, and it's their changes between members that test them. The runs have a frozen core, and on our test molecules r²SCAN's 2p shifts of Al, Si, P and S were on average 6 to 7% larger than all-electron PySCF's, by up to 0.6 eV, and some metals' were off by as large a share or more. A small shift whose initial- and final-state parts nearly cancel can be off by a larger one. A member with unlike atoms of an element gives the sort that its note names. Unless the quantity names an element, that atom can be of another element from one member to the next, as the one that binds comes first. Outside metals each face has its own zero, its vacuum level, so a change of binding energy between faces includes that of their potentials, and spectra wouldn't show it as it stands. Members can differ in their site and coverage, and their own records have the known errors."], "members": [{"member": "amorphous Al₂O₃ with 7.2 OH per nm²", "note": "1s of C in C11H24N3Zr, bonded to H, 2 C and Zr; counted from free ZrCp(NMe2)3's C bonded to H, 2 C and Zr; its sort is unchecked against measurements", "r²SCAN": 0.53, "HSE06": 0.54, "PBEsol": 0.48}, {"member": "amorphous SiO₂ with 4.1 OH per nm²", "note": "1s of C in C11H24N3Zr, bonded to H, 2 C and Zr; counted from free ZrCp(NMe2)3's C bonded to H, 2 C and Zr; its sort is unchecked against measurements", "r²SCAN": -0.1, "HSE06": -0.11, "PBEsol": -0.12}, {"member": "amorphous InGaZnO₄ with 6.9 OH per nm²", "note": "1s of C in C11H24N3Zr, bonded to H, 2 C and Zr; counted from free ZrCp(NMe2)3's C bonded to H, 2 C and Zr; its own record has a doubt; its sort is unchecked against measurements", "r²SCAN": -0.03, "HSE06": 0.02, "PBEsol": -0.1}], "agreement": {"margin": 0.1, "all methods": {"on_each_member's_sign": {"agree": 1, "disagree": 0, "too_close_to_tell": 2}, "on_each_pair's_order": {"agree": 2, "disagree": 0, "too_close_to_tell": 1}}, "HSE06 against r²SCAN": {"on_each_member's_sign": {"agree": 1, "disagree": 0, "too_close_to_tell": 2}, "on_each_pair's_order": {"agree": 2, "disagree": 0, "too_close_to_tell": 1}, "mean_difference": 0.0167, "mean_absolute_difference_as_percent_of_the_mean_size": 10.6, "mean_absolute_difference_in_changes_between_members_as_percent_of_their_mean_size": 9.5}, "PBEsol against r²SCAN": {"on_each_member's_sign": {"agree": 1, "disagree": 0, "too_close_to_tell": 2}, "on_each_pair's_order": {"agree": 2, "disagree": 0, "too_close_to_tell": 1}, "mean_difference": -0.0467, "mean_absolute_difference_as_percent_of_the_mean_size": 21.2, "mean_absolute_difference_in_changes_between_members_as_percent_of_their_mean_size": 7.9}}}, {"quantity": "shift from the substrate's own line, of a surface atom that the species has changed, in eV", "methods_and_checks": ["Plane-wave PAW DFT in VASP 6.6.1, as the difference of total energies with and without a core hole, corrected on a surface for the hole's periodic images. Each functional takes the same structure, which r²SCAN+rVV10 in our DFT code relaxed, mostly from a learned potential's proposal. Each element's binding energies are tied to one measured line, so the functionals' agreement on their size shows little, and it's their changes between members that test them. The runs have a frozen core, and on our test molecules r²SCAN's 2p shifts of Al, Si, P and S were on average 6 to 7% larger than all-electron PySCF's, by up to 0.6 eV, and some metals' were off by as large a share or more. A small shift whose initial- and final-state parts nearly cancel can be off by a larger one. A member with unlike atoms of an element gives the sort that its note names. Unless the quantity names an element, that atom can be of another element from one member to the next, as the one that binds comes first. Outside metals each face has its own zero, its vacuum level, so a change of binding energy between faces includes that of their potentials, and spectra wouldn't show it as it stands. Members can differ in their site and coverage, and their own records have the known errors."], "members": [{"member": "amorphous Al₂O₃ with 7.2 OH per nm²", "note": "1s of surface O bonded to H and Al, and to Zr of the species; its sort is unchecked against measurements", "r²SCAN": 1.09, "HSE06": 1.12, "PBEsol": 1.03}, {"member": "amorphous SiO₂ with 4.1 OH per nm²", "note": "1s of surface O bonded to Si, and to Zr of the species; its sort is unchecked against measurements", "r²SCAN": -2.02, "HSE06": -2.01, "PBEsol": -1.91}, {"member": "amorphous InGaZnO₄ with 6.9 OH per nm²", "note": "1s of surface O bonded to H and Ga, and to Zr of the species; its own record has a doubt; its sort is unchecked against measurements", "r²SCAN": 2.02, "HSE06": 2.06, "PBEsol": 1.86}], "agreement": {"margin": 0.1, "all methods": {"on_each_member's_sign": {"agree": 3, "disagree": 0}, "on_each_pair's_order": {"agree": 3, "disagree": 0}}, "HSE06 against r²SCAN": {"on_each_member's_sign": {"agree": 3, "disagree": 0}, "on_each_pair's_order": {"agree": 3, "disagree": 0}, "mean_difference": 0.0267, "mean_absolute_difference_as_percent_of_the_mean_size": 1.6, "mean_absolute_difference_in_changes_between_members_as_percent_of_their_mean_size": 0.7}, "PBEsol against r²SCAN": {"on_each_member's_sign": {"agree": 3, "disagree": 0}, "on_each_pair's_order": {"agree": 3, "disagree": 0}, "mean_difference": -0.0367, "mean_absolute_difference_as_percent_of_the_mean_size": 6.4, "mean_absolute_difference_in_changes_between_members_as_percent_of_their_mean_size": 6.7}}}]}